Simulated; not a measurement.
{"formula": "C18H15NO2", "space_group": "P-1", "property": "spin–orbit splittings at the band edges", "method": {"name": "r²SCAN with spin–orbit coupling", "program": "dft", "known_error": "In our tests on 11 semiconductors with no atom heavier than tellurium, r²SCAN's split-off energies were typically 5% under the measured ones (in Carrier and Wei, arXiv:cond-mat/0403409), while its gaps are usually too narrow, and its spin splittings have had only one test against measurement (Sakano et al., arXiv:1205.3005)."}, "notes": ["The bands, and so the gap, were made self-consistent with spin–orbit coupling, with no atom moved.", "The crystal has an inversion, which with time reversal keeps every level twofold, so no band's spins are split.", "Coordinates of k are in the reciprocal axes of the conventional cell.", "The remaining notes are on the crystal's structure and ground state.", "In a crystal of molecules, the gap in r²SCAN+rVV10 was typically 35 to 45% narrower than by G₀W₀ in our tests."], "structure": {"cell": {"a": 8.773, "b": 9.268, "c": 9.776, "alpha": 116.65, "beta": 105.46, "gamma": 98.73}, "sites": [["C", "2i", 0.0159, 0.1398, 0.236], ["C", "2i", 0.0616, 0.1435, 0.7879], ["C", "2i", 0.0615, 0.0107, 0.2467], ["C", "2i", 0.0804, 0.3039, 0.916], ["C", "2i", 0.0783, 0.445, 0.3375], ["C", "2i", 0.134, 0.3017, 0.2874], ["C", "2i", 0.1565, 0.1319, 0.6916], ["C", "2i", 0.1653, 0.8745, 0.8226], ["C", "2i", 0.193, 0.4488, 0.9483], ["C", "2i", 0.1767, 0.6037, 0.3851], ["C", "2i", 0.2337, 0.0059, 0.303], ["C", "2i", 0.2676, 0.2774, 0.723], ["C", "2i", 0.2871, 0.4368, 0.8517], ["C", "2i", 0.2948, 0.3241, 0.2825], ["C", "2i", 0.3365, 0.6251, 0.3834], ["C", "2i", 0.3768, 0.1923, 0.2221], ["C", "2i", 0.3923, 0.4856, 0.3305], ["C", "2i", 0.4688, 0.9593, 0.2215], ["H", "2i", 0.0083, 0.3155, 0.9928], ["H", "2i", 0.046, 0.5687, 0.6617], ["H", "2i", 0.1425, 0.0091, 0.5901], ["H", "2i", 0.1276, 0.7098, 0.4194], ["H", "2i", 0.1912, 0.8204, 0.9018], ["H", "2i", 0.2039, 0.8043, 0.7207], ["H", "2i", 0.2075, 0.5712, 0.0507], ["H", "2i", 0.2443, 1.0059, 0.8903], ["H", "2i", 0.3397, 0.2645, 0.646], ["H", "2i", 0.3748, 0.5502, 0.8769], ["H", "2i", 0.4134, 0.7488, 0.419], ["H", "2i", 0.4197, 0.8408, 0.2153], ["H", "2i", 0.4122, 0.9683, 0.6739], ["H", "2i", 0.4866, 0.9357, 0.1083], ["H", "2i", 0.4857, 0.5029, 0.676], ["O", "2i", 0.2712, 0.9376, 0.3831], ["O", "2i", 0.4836, 0.2131, 0.1676], ["N", "2i", 0.3484, 0.0535, 0.2429]], "relaxed_in": "r²SCAN+rVV10", "starting_structure": "a measured one from the Crystallography Open Database"}, "values": {"r²SCAN_gap_without_the_coupling_eV": 3.17, "r²SCAN_gap_with_the_coupling_eV": 3.17, "valence_top_at": "near k = (−0.05, 0.23, 0.24)", "conduction_bottom_at": "near k = (−0.24, 0.12, 0.22)", "valence_spin_splitting_meV": 0, "valence_spin_splitting_coefficient_α_eV_Å": 0, "conduction_spin_splitting_meV": 0, "conduction_spin_splitting_coefficient_α_eV_Å": 0}, "ground_state": {"method": "r²SCAN+rVV10", "program": "dft", "energy_above_hull_meV_per_atom": 191, "magnetic_order": "none"}, "notes_on_the_results": {"notes": ["Without the coupling, neither edge is a threefold level that lies clear of the other bands, so no split-off energy is given."]}, "run_times": {"this_property": ["r²SCAN single point, 2 runs (72 atoms): 5 s (18 k-points) and 47 s (64 k-points) on 16 vCPUs.", "r²SCAN single point with band energies, 3 runs (72 atoms, 18 k-points): from 17 s (bands at 77 k-points) to 19 s (bands at 84 k-points) on 16 vCPUs, summing to 54 s.", "r²SCAN+SOC single point with band energies (72 atoms, 18 k-points, with a search for the band edges over many further k-points): 45 s on 16 vCPUs (Intel Xeon).", "Together these used 40 vCPU-minutes."]}}